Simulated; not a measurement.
{"formula": "La9InAl2", "space_group": "P4/mmm", "property": "electric field gradients and quadrupole couplings", "method": {"name": "r²SCAN", "program": "dft", "known_error": "In our tests on 74 crystals, none a known magnet or with a U, 83 quadrupole couplings lay typically 10% from the measured ones, but small ones can be far off, and in four salts with nearly degenerate d orbitals Fe's Mössbauer splittings were mostly 1.6 to 3 times too large."}, "notes": ["The gradients are for atoms at rest. Vzz is the tensor's principal value of largest size. A coupling is the size of eQVzz/h, for the isotope's tabulated quadrupole moment Q (Stone, IAEA, INDC(NDS)-0833, 2021). A site's number counts its element's sites in the structure's order.", "Spin–orbit coupling is left out, which can move the gradients at and beside In. In our tests it moved some heavy elements' by next to nothing, and Bi's in Bi₂Se₃ by over half.", "The gradients are those of the magnetic state, whose order, uneven filling of the orbitals or slight distortion can give a site a gradient or an asymmetry that the structure's symmetry forbids. Where it makes a site's atoms differ, the largest is given. An NQR line leaves out the hyperfine field of that order, which would split it."], "caution": "Some of these results are doubtful; see the notes after them.", "structure": {"cell": {"a": 5.016, "c": 15.084}, "sites": [["La", "1a", 0, 0, 0], ["La", "2e", 0, 0.5, 0.5], ["La", "2g", 0, 0, 0.3362], ["La", "4i", 0, 0.5, 0.1714], ["In", "1c", 0.5, 0.5, 0], ["Al", "2h", 0.5, 0.5, 0.3345]], "relaxed_in": "r²SCAN", "starting_structure": "a calculated one from the Alexandria database"}, "values": {"sites": {"La1": {"Vzz_1e21_V_per_m2": 16.4, "asymmetry": 0.0, "isotope": "139La", "quadrupole_coupling_size_MHz": 81.7, "highest_NQR_line_MHz": 17.5}, "La2": {"Vzz_1e21_V_per_m2": 16.4, "asymmetry": 0.06, "isotope": "139La", "quadrupole_coupling_size_MHz": 81.7, "highest_NQR_line_MHz": 17.5}, "La3": {"Vzz_1e21_V_per_m2": 16.0, "asymmetry": 0.0, "isotope": "139La", "quadrupole_coupling_size_MHz": 79.7, "highest_NQR_line_MHz": 17.1}, "La4": {"Vzz_1e21_V_per_m2": 15.7, "asymmetry": 0.04, "isotope": "139La", "quadrupole_coupling_size_MHz": 78.2, "highest_NQR_line_MHz": 16.7}, "In": {"Vzz_1e21_V_per_m2": 1.56, "asymmetry": 0.0, "isotope": "115In", "quadrupole_coupling_size_MHz": 29.1, "highest_NQR_line_MHz": 4.84}, "Al": {"Vzz_1e21_V_per_m2": -0.12, "asymmetry": 0.0, "Vzz_axis": "along c", "isotope": "27Al", "quadrupole_coupling_size_MHz": 0.433, "highest_NQR_line_MHz": 0.13}}}, "ground_state": {"method": "r²SCAN", "program": "dft", "energy_above_hull_meV_per_atom": 29, "magnetic_order": "ferromagnetic", "kind_of_order_is_decided_in_this_method": false}, "notes_on_the_results": {"notes": ["By Löwdin's projections, Al's p orbital along the axis of Vzz holds 0.77 electrons, and the two across it 0.76 each on average. These counts move charge from anions to cations, so they compare only between sites with like neighbours, and to about 0.03 electron. In our tests an imbalance of under 0.2 electron followed the gradient poorly.", "At La1, La2, La3, La4 and In, a coarser mesh of k-points may change the gradient by up to a quarter, or by 0.04 × 10²¹ V/m² where it is small.", "The remaining notes are on the crystal's structure and ground state.", "The magnetic order is undecided, since the lowest states are too close to rank with confidence. DFT often gives a metal weak moments that the real one lacks, so this one's may not be real."]}, "run_times": {"this_property": ["r²SCAN single point with electric field gradients, 2 runs (12 atoms, spin-polarised): 41 s (256 k-points) and 57 s (486 k-points) on 16 vCPUs (AMD EPYC).", "r²SCAN single point (12 atoms, 256 k-points, spin-polarised): 58 s on 16 vCPUs (AMD EPYC).", "Together these used 42 vCPU-minutes."]}}